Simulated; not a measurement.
{"formula": "Nb12Sn3Te", "space_group": "Pmmm", "property": "relaxed structure and formation energy", "method": {"name": "r²SCAN", "program": "dft", "known_error": "On alloys and other crystals with few anions or none in our tests, it missed measured formation enthalpies by 0.05 eV per atom and volumes by 1.5% on average. Its competing phases and elements may have used any of our builds. Put on one zero, their energies agreed within 0.13 meV per atom in nine of ten, but about one magnetic run in fifty ended in another state."}, "notes": ["A learned potential took the relaxation's first steps, and DFT finished it. No distortion of lower symmetry was looked for, except any that an order of spins or orbitals brings, so the crystal may be unstable against one.", "The values with spin–orbit coupling rest on a further run, with no atom moved. All the others leave it out.", "The hull is built from a list of measured and predicted phases of these elements, in the same method. Most of those were relaxed by a learned potential and then loosely by DFT, which in a few left the potential's cell as it was.", "In our tests the cohesive energies of 22 transition metals missed by 0.4 eV per atom on average, and a compound carries its elements' errors in proportion.", "The states at the Fermi level are averaged over about 0.1 eV.", "A label such as Nb1 counts that element's sites, in the structure's order.", "The formation energy is relative to bcc Nb, grey Sn and trigonal Te.", "Our list of phases has no other structure of this formula, so none was compared."], "values": {"formation_energy_eV_per_atom": -0.25, "energy_above_hull_meV_per_atom": 1, "cohesive_energy_eV_per_atom": 5.83, "band_gap_eV": 0.0, "states_at_fermi_level_per_eV_per_atom": 1.05, "unenhanced_sommerfeld_coefficient_mJ_per_K2_per_mol_of_atoms": 2.48, "density_g_per_cm3": 8.94, "volume_Å3_per_atom": 18.55, "magnetic_order": "none", "formation_energy_with_spin_orbit_eV_per_atom": -0.249, "band_gap_with_spin_orbit_eV": 0.0, "states_at_fermi_level_with_spin_orbit_per_eV_per_atom": 1.05, "dimensions_of_bonding": 3, "is_polar": false, "nearest_neighbours_Å": {"Nb–Nb": 2.6, "Nb–Te": 2.94, "Nb–Sn": 2.95}, "neighbours": {"Nb1 and Nb3": "10 Nb (2 at 2.60 to 2.71 and 8 at 3.24 to 3.26 Å) and 4 Sn at 2.95 to 2.97 Å", "Nb2 and Nb4": "10 Nb (2 at 2.61 to 2.68 and 8 at 3.23 to 3.25 Å), 2 Te at 2.96 Å and 2 Sn at 2.96 to 2.97 Å", "Nb5": "10 Nb (2 at 2.64 to 2.66 and 8 at 3.23 to 3.26 Å), 1 Te at 2.94 Å and 3 Sn (1 at 2.96 and 2 at 2.97 Å)", "Sn1 and Sn2": "12 Nb at 2.95 to 2.97 Å [icosahedron]", "Te": "12 Nb (4 at 2.94 and 8 at 2.96 Å) [TeNb₁₂ icosahedron]"}, "lowest_mixture_of_other_formulas": [{"formula": "Nb3Sn", "space_group": "Pm-3n", "share_of_atoms": 0.5, "formation_energy_eV_per_atom": -0.226, "structure_is_from": "the Materials Project"}, {"formula": "Nb6SnTe", "space_group": "Pm-3", "share_of_atoms": 0.5, "formation_energy_eV_per_atom": -0.275, "structure_is_by_analogy": true}], "energy_above_that_mixture_meV_per_atom": 1}, "structure": {"cell": {"a": 5.304, "b": 5.299, "c": 10.563}, "sites": [["Nb", "2i", 0.2553, 0, 0], ["Nb", "2j", 0.2515, 0, 0.5], ["Nb", "2r", 0, 0.5, 0.1231], ["Nb", "2r", 0, 0.5, 0.3764], ["Nb", "4v", 0.5, 0.2507, 0.2511], ["Sn", "1f", 0.5, 0.5, 0], ["Sn", "2q", 0, 0, 0.2495], ["Te", "1h", 0.5, 0.5, 0.5]], "relaxed_in": "r²SCAN", "before_relaxation": {"source": "a guess, made by putting other elements into another crystal's structure, and relaxing or resizing it with learned potentials", "space_group": "Pmmm", "cell": {"a": 5.3, "b": 5.304, "c": 10.603}, "sites": [["Nb", "2i", 0.2506, 0, 0], ["Nb", "2j", 0.25, 0, 0.5], ["Nb", "2r", 0, 0.5, 0.125], ["Nb", "2r", 0, 0.5, 0.3755], ["Nb", "4v", 0.5, 0.2502, 0.2523], ["Sn", "1f", 0.5, 0.5, 0], ["Sn", "2q", 0, 0, 0.2491], ["Te", "1h", 0.5, 0.5, 0.5]]}}, "notes_on_the_results": {"notes": ["The relaxed crystal is itself among the listed phases, one built by analogy with a form of Nb₁₂ReSn₃.", "No lower state came from starting with parallel or opposed spins."]}, "run_times": {"relaxation_and_ground_state": ["The learned potential PET-MAD, first guess at the structure, which DFT may not use (16 atoms): 10 s on 4 vCPUs (Intel Xeon).", "r²SCAN single point, 3 runs (16 atoms): from 27 s (36 k-points, spin-polarised) to 32 s (144 k-points, light settings) on 4 vCPUs (Intel Xeon), summing to 86 s.", "r²SCAN single point, 20 runs: from 11 s to 29 s (both of those: 16 atoms, 144 k-points, spin-polarised, light settings) on 16 vCPUs, summing to 5.7 min.", "r²SCAN relaxation, 2 runs (16 atoms, 6 steps): 15 s (144 k-points) and 62 s (294 k-points) on 16 vCPUs.", "r²SCAN single point with band energies (16 atoms, 144 k-points, bands at 162 k-points): 16 s on 16 vCPUs (AMD EPYC).", "r²SCAN single point with density of states (16 atoms, 64 k-points, 512-point k-mesh for the density of states): 12 s on 16 vCPUs (AMD EPYC).", "r²SCAN+SOC single point with density of states (16 atoms, 64 k-points, 512-point k-mesh for the density of states): 48 s on 16 vCPUs (AMD EPYC).", "Together these used 2.3 vCPU-hours."]}}